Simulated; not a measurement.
{"formula": "Ga2O3", "space_group": "C2/m", "property": "a dopant's or impurity's charge states, levels and formation energy", "of": {"defect": "N on O's site", "site": ["O", "4i", 0.4963, 0, 0.7562]}, "series": ["Guests on O's site in Ga2O3 (C2/m)", "N on O's site in different crystals"], "results": {"r²SCAN": {"method": {"name": "r²SCAN supercell at one k-point, searched from several starting structures in PBEsol, corrected for its size, and set against HSE06's band edges, with the energies of the states that are stable or nearly so from a larger supercell of 160 atoms", "program": "VASP 6.6.1 for the supercells and the alignment of the band edges, and our DFT code for the host's permittivities, gap in HSE06 and competing phases, with our own scripts for the search, the relaxations and the size correction", "known_error": "As it's run here, 23 levels of single acceptors were 0.20 eV from measured ones on average, or 48% of their mean depth, and mostly too deep. It gave no value for 1 more, which may be the harder ones. The tests of the method as it's run here weren't blind: the calculation, and our rules for which values count, were refined after results on those cases had been seen, though nothing was fitted to them. With earlier builds and no larger supercell, a blind test missed our pass mark on 15 acceptors, whose depths were 0.20 eV from measured ones on average (75% of the mean depth), and mostly too large. Formation energies were checked only for 8 interstitial 3d metals in Si, and were 0.43 eV (16%) from measured ones on average, and mostly too low.", "formation_energies": "They are VASP's, all raised by 0.05 eV, which is our DFT code's difference from it on single points at a charge of 0, each with its own elements. That is because VASP's PAW files here are lighter."}, "values": {"host_band_gap_in_HSE06_eV": 4.2, "stable_charges": [1, 0, -1], "transition_levels": [{"charges": "+1/0", "above_valence_band_eV": 1.39, "below_conduction_band_eV": 2.81}, {"charges": "0/-1", "above_valence_band_eV": 3.03, "below_conduction_band_eV": 1.16}], "formation_energy_with_fermi_level_at_valence_band_top_eV": {"+1": 0.69, "0": 2.08, "-1": 5.12}, "formation_energy_with_fermi_level_in_mid_gap_eV": 2.08, "growth_for_these_energies": {"favours_the_defect": "most", "chemical_potentials_from_elements_at_0_K_eV": {"N": -1.03, "O": -3.3}, "in_equilibrium_with": ["N₂ gas at 1000 K and 1 bar", "solid GaN from the Materials Project"]}, "unpaired_electrons": {"+1": 0, "0": 1, "-1": 0}, "capture_of_a_carrier": {"charge_before": -1, "captures": "hole", "zero_phonon_line_eV": 3.03, "relaxation_energy_eV": 1.01, "mean_phonon_energy_meV": 57, "huang_rhys_factor": 17.7, "classical_barrier_to_nonradiative_capture_eV": 1.02, "emission_peak_if_radiative_eV": 2.03, "emission_width_at_300_K_eV": 0.63}}, "bader_charges": {"method": "Bader's partition of r²SCAN's density in our DFT code, on VASP's structures and spins, in units of e. They are usually much smaller than formal charges.", "by_the_cell's_charge": {"+1": {"guest": -0.91, "atom_that_it_replaces": -1.33, "nearest_neighbours": [{"element": "O", "count": 1, "mean_charge": -0.92, "in_the_perfect_crystal": -1.33}]}, "0": {"guest": -1.18, "atom_that_it_replaces": -1.33, "nearest_neighbours": [{"element": "Ga", "count": 3, "mean_charge": 1.92, "in_the_perfect_crystal": 1.98}]}, "−1": {"guest": -1.66, "atom_that_it_replaces": -1.33, "nearest_neighbours": [{"element": "Ga", "count": 3, "mean_charge": 1.89, "in_the_perfect_crystal": 1.98}]}}}, "second_code": {"method": "Our DFT code repeated the stable states in r²SCAN as single points on VASP's structures and spins, with its own PAW files and its own energies of the elements. It then searched each for a lower electronic state, with the spin free and the atoms held. The structures, the band edges, any change in a larger supercell and any hydrogen-like estimate are taken from the first calculation, so those aren't checked.", "levels_above_valence_band": {"(+1/0)": {"VASP_eV": 1.39, "dft_eV": 1.44, "difference_as_percent_of_the_gap": 1.1}, "(0/−1)": {"VASP_eV": 3.03, "dft_eV": 3.02, "difference_as_percent_of_the_gap": -0.2}}, "formation_energy_from_the_elements_in_mid_gap": {"VASP_eV": 4.3, "dft_eV": 4.35, "difference_as_percent": 1.1}, "search_by_charge": {"+1": "It found no state more than 0.05 eV lower.", "0": "It found no state more than 0.05 eV lower.", "−1": "It found no state more than 0.05 eV lower."}}, "g0w0": {"method": "Our DFT code ran G₀W₀ from r²SCAN, without spin–orbit coupling, on the host's own cell, with a k-mesh of 5×3×5, and on the defect's closed shells, with the supercell's 80 sites and one k-point. A closed shell's quasiparticle gives the level with the atoms held, and our own code corrects that for the cell's size, taking its charge as a point. VASP's energy of the relaxation that follows is added where an electron leaves, and subtracted where one arrives. A level that takes several electrons at once is the mean of its steps. These levels weren't converged in the cell's size or checked against measurements, and a d or f level can depend strongly on the functional from which G₀W₀ starts.", "host's_gap_eV": 4.91, "levels": {"(0/−1)": {"r²SCAN's_level_as_percent_of_HSE06's_gap": 72, "G₀W₀'s_level_above_its_valence_band_eV": 3.35, "as_percent_of_its_gap": 68, "steps": [{"from_charge": -1, "to_charge": 0, "G₀W₀'s_level_with_the_atoms_held_eV": 2.36, "r²SCAN's_relaxation_energy_eV": 1.01, "change_in_a_larger_supercell_eV": -0.01}]}}}}, "HSE06": {"method": {"name": "HSE06 supercell at one k-point, with the atoms relaxed from where r²SCAN left them after a search in PBEsol, and corrected for its size, with r²SCAN's changes of energy in a larger supercell of 160 atoms", "program": "Our DFT code, after the semilocal runs in VASP 6.6.1, with our own scripts for the search, the relaxations and the size correction", "known_error": "As it's run here, 22 levels of single acceptors were 0.12 eV from measured ones on average, or 29% of their mean depth. It gave no value for 2 more, which may be the harder ones. The tests of the method as it's run here weren't blind: the calculation, and our rules for which values count, were refined after results on those cases had been seen, though nothing was fitted to them."}, "values": {"host_band_gap_eV": 4.21, "stable_charges": [1, 0, -1], "transition_levels": [{"charges": "+1/0", "above_valence_band_eV": 1.64, "below_conduction_band_eV": 2.56}, {"charges": "0/-1", "above_valence_band_eV": 2.97, "below_conduction_band_eV": 1.24}], "capture_of_a_carrier": {"charge_before": -1, "captures": "hole", "zero_phonon_line_eV": 2.97, "relaxation_energy_eV": 1.07, "mean_phonon_energy_meV": 59, "huang_rhys_factor": 18.1, "classical_barrier_to_nonradiative_capture_eV": 0.83, "emission_peak_if_radiative_eV": 1.89, "emission_width_at_300_K_eV": 0.66}}}, "DD-RSH-CAM": {"method": {"name": "DD-RSH-CAM supercell at one k-point, with the atoms relaxed from where r²SCAN left them after a search in PBEsol, and corrected for its size, with r²SCAN's changes of energy in a larger supercell of 160 atoms", "program": "Our DFT code, after the semilocal runs in VASP 6.6.1, with our own scripts for the search, the relaxations and the size correction", "known_error": "As it's run here, 20 levels of single acceptors were 0.53 eV from measured ones on average, or 122% of their mean depth, and mostly too deep. We count that as a miss. It gave no value for 4 more, which may be the harder ones. The tests of the method as it's run here weren't blind: the calculation, and our rules for which values count, were refined after results on those cases had been seen, though nothing was fitted to them."}, "values": {"host_band_gap_eV": 5.72, "stable_charges": [1, 0, -1], "transition_levels": [{"charges": "+1/0", "above_valence_band_eV": 2.57, "below_conduction_band_eV": 3.15}, {"charges": "0/-1", "above_valence_band_eV": 4.26, "below_conduction_band_eV": 1.46}], "capture_of_a_carrier": {"charge_before": -1, "captures": "hole", "zero_phonon_line_eV": 4.26, "relaxation_energy_eV": 1.11, "mean_phonon_energy_meV": 62, "huang_rhys_factor": 17.8, "classical_barrier_to_nonradiative_capture_eV": 2.25, "emission_peak_if_radiative_eV": 3.16, "emission_width_at_300_K_eV": 0.68}}}}, "formation_energy_from_the_elements_in_mid_gap": {"about": "The guest comes from its element at 0 K, and any atom that it replaces returns to its own, so no compound limits their chemical potentials. The Fermi level is in the middle of HSE06's gap, and each method has its own lowest charge there. The elements have r²SCAN's structures and magnetic orders in each method, but for weak moments and moves worth under 0.05 eV, and any change that r²SCAN found in a larger supercell is added in each. Unless it's noted otherwise, the r²SCAN and rev-vdW-DF2 values are VASP's, shifted by our DFT code's difference from it on single points in r²SCAN. The HSE06 value comes from the same code and supercells as its levels, with no dispersion forces. The rev-vdW-DF2 value comes from single points in VASP on r²SCAN's structures and spins, at each charge within 0.5 eV of the lowest in r²SCAN. HSE06's and rev-vdW-DF2's formation energies haven't been checked against measurements.", "r²SCAN": {"program": "VASP, shifted towards our DFT code", "charge": 0, "energy_eV": 4.35}, "HSE06": {"program": "our DFT code", "charge": 0, "energy_eV": 4.45, "by_charge_with_fermi_level_at_valence_band_top_eV": {"+1": 2.81, "0": 4.45, "−1": 7.41}}, "rev-vdW-DF2": {"program": "VASP, shifted towards our DFT code", "charge": 0, "energy_eV": 4.42}, "agreement": {"on_the_sign": "they agree", "spread_eV": 0.1, "spread_as_percent_of_the_mean_size": 2}}, "explaining_quantities": {"about": "These are for the first supercell, and the charges that came out stable, except those whose energy is only an estimate. Each functional relaxes from the last one's structure, and stops once it's predicted to gain under 8 meV more (16 in r²SCAN, after its first step), so distances may be a few hundredths of an Å off its own minimum, or still the last one's. One k-point can split bonds that should be equal, by as much as 6% for a soft centre in a narrow gap, and so a splitting of that size doesn't show a real distortion. A guest's move off its site may be false too. Orbitals are Kohn–Sham ones at the supercell's one k-point, which misses the band edges, and count from that functional's own valence-band top with no correction for the cell's charge, so they aren't transition levels. The nearest atoms needn't all be bonded.", "host_band_edges_on_r²SCAN's_structure_with_the_mean_potentials_aligned": {"r²SCAN": {"valence_band_top_eV": 0.0, "conduction_band_bottom_eV": 3.0}, "HSE06": {"valence_band_top_eV": -0.86, "conduction_band_bottom_eV": 3.34}}, "host_static_permittivity_in_r²SCAN_principal_values": [10.1, 10.5, 12.4], "r²SCAN": {"moments_and_shares": "within VASP's atomic spheres", "nearest_atoms_of_the_replaced_atom_Å": {"Ga": [1.84, 1.84, 1.94]}, "by_charge": {"+1": {"nearest_atoms_Å": {"O": [1.53], "Ga": [1.96, 1.96]}, "largest_move_of_a_host_atom_Å": 0.7, "the_cell's_moment_μB": 0, "highest_filled_orbital": {"eV": -0.03, "percent_on_the_guest": 2}, "lowest_empty_orbital": {"eV": 3.75, "percent_on_the_guest": 6}}, "0": {"nearest_atoms_Å": {"Ga": [1.88, 1.88, 1.95]}, "guest_off_its_site_Å": 0.02, "largest_move_of_a_host_atom_Å": 0.13, "the_cell's_moment_μB": 1, "moment_on_the_guest_μB": 0.6, "highest_filled_orbital": {"eV": 0.0, "percent_on_the_guest": 2}, "lowest_empty_orbital": {"eV": 2.54, "percent_on_the_guest": 66}}, "-1": {"nearest_atoms_Å": {"Ga": [1.8, 1.8, 1.85]}, "guest_off_its_site_Å": 0.05, "largest_move_of_a_host_atom_Å": 0.1, "the_cell's_moment_μB": 0, "highest_filled_orbital": {"eV": 1.82, "percent_on_the_guest": 65}, "lowest_empty_orbital": {"eV": 3.96, "percent_on_the_guest": 1}}}}, "HSE06": {"moments_and_shares": "Hirshfeld's and Voronoi's, in our DFT code", "nearest_atoms_of_the_replaced_atom_Å": {"Ga": [1.84, 1.84, 1.94]}, "by_charge": {"+1": {"nearest_atoms_Å": {"O": [1.53], "Ga": [1.96, 1.96]}, "guest_off_its_site_Å": 0.59, "largest_move_of_a_host_atom_Å": 0.7, "the_cell's_moment_μB": 0, "highest_filled_orbital": {"eV": -0.03, "percent_on_the_guest": 4}, "lowest_empty_orbital": {"eV": 5.0, "percent_on_the_guest": 3}}, "0": {"nearest_atoms_Å": {"Ga": [1.88, 1.88, 1.95]}, "guest_off_its_site_Å": 0.03, "largest_move_of_a_host_atom_Å": 0.12, "the_cell's_moment_μB": 1, "moment_on_the_guest_μB": 0.77, "highest_filled_orbital": {"eV": 0.0, "percent_on_the_guest": 6}, "lowest_empty_orbital": {"eV": 3.8, "percent_on_the_guest": 71}}, "-1": {"nearest_atoms_Å": {"Ga": [1.8, 1.8, 1.85]}, "guest_off_its_site_Å": 0.06, "largest_move_of_a_host_atom_Å": 0.1, "the_cell's_moment_μB": 0, "highest_filled_orbital": {"eV": 1.99, "percent_on_the_guest": 70}, "lowest_empty_orbital": {"eV": 5.17, "percent_on_the_guest": 1}}}}, "DD-RSH-CAM": {"moments_and_shares": "Hirshfeld's and Voronoi's, in our DFT code", "nearest_atoms_of_the_replaced_atom_Å": {"Ga": [1.83, 1.83, 1.94]}, "by_charge": {"+1": {"nearest_atoms_Å": {"O": [1.51], "Ga": [1.97, 1.97]}, "guest_off_its_site_Å": 0.6, "largest_move_of_a_host_atom_Å": 0.69, "the_cell's_moment_μB": 0, "highest_filled_orbital": {"eV": 0.03, "percent_on_the_guest": 23}, "lowest_empty_orbital": {"eV": 6.57, "percent_on_the_guest": 2}}, "0": {"nearest_atoms_Å": {"Ga": [1.89, 1.89, 1.96]}, "guest_off_its_site_Å": 0.03, "largest_move_of_a_host_atom_Å": 0.11, "the_cell's_moment_μB": 1, "moment_on_the_guest_μB": 0.81, "highest_filled_orbital": {"eV": 0.14, "percent_on_the_guest": 32}, "lowest_empty_orbital": {"eV": 5.93, "percent_on_the_guest": 70}}, "-1": {"nearest_atoms_Å": {"Ga": [1.81, 1.81, 1.85]}, "guest_off_its_site_Å": 0.06, "largest_move_of_a_host_atom_Å": 0.11, "the_cell's_moment_μB": 0, "highest_filled_orbital": {"eV": 2.41, "percent_on_the_guest": 72}, "lowest_empty_orbital": {"eV": 6.74, "percent_on_the_guest": 1}}}}}, "structure": {"host": {"relaxed_in": "r²SCAN", "relaxed_by": "our DFT code", "cell": {"a": 12.256, "b": 3.04, "c": 5.809, "beta": 103.81}, "sites": [["Ga", "4i", 0.0905, 0, 0.2948], ["Ga", "4i", 0.3413, 0, 0.1856], ["O", "4i", 0.1642, 0, 0.6091], ["O", "4i", 0.1733, 0, 0.0635], ["O", "4i", 0.4963, 0, 0.7562]], "starting_structure": "a measured one from the Crystallography Open Database"}, "defect_in_r²SCAN": {"supercell_vectors_Å": [[7.517, 1.52, -5.638], [-6.128, 7.599, -0.002], [4.74, 7.599, 5.643]], "the_16_nearest_atoms_from_the_guest_by_charge_Å": {"+1": [["O", -0.33, 0.0, 1.49], ["Ga", -0.94, -1.52, -0.8], ["Ga", -0.93, 1.53, -0.8], ["Ga", 2.03, 0.0, -0.21], ["O", 1.9, 1.57, 1.17], ["O", 1.9, -1.57, 1.17], ["O", -2.33, 1.53, 0.44], ["O", -2.33, -1.54, 0.44], ["Ga", 0.56, 1.58, 2.41], ["Ga", 0.55, -1.59, 2.41], ["O", 2.31, -1.5, -1.39], ["O", 0.07, -3.04, -0.56], ["O", 2.31, 1.51, -1.4], ["O", 0.09, 3.04, -0.58], ["Ga", -2.55, -0.01, 1.77], ["O", -1.38, -1.5, -2.58]], "0": [["Ga", -1.03, -1.54, -0.31], ["Ga", -1.04, 1.54, -0.31], ["Ga", 1.92, 0.0, 0.32], ["O", -0.59, 0.0, 2.6], ["O", 2.3, -1.53, -0.84], ["O", 1.73, -1.54, 1.73], ["O", 1.74, 1.54, 1.72], ["O", 2.3, 1.54, -0.85], ["O", 0.75, 0.0, -2.8], ["O", -2.37, 1.53, 1.0], ["O", -1.52, -1.53, -2.08], ["O", -2.37, -1.54, 1.0], ["O", -1.53, 1.53, -2.08], ["O", -0.02, 3.06, -0.03], ["O", -0.02, -3.06, -0.02], ["Ga", 0.39, 1.52, 3.01]], "-1": [["Ga", -0.99, -1.48, -0.3], ["Ga", -0.99, 1.48, -0.3], ["Ga", 1.83, 0.0, 0.29], ["O", -0.66, 0.0, 2.81], ["O", 1.72, 1.56, 1.73], ["O", 1.71, -1.56, 1.74], ["O", 2.32, -1.55, -0.86], ["O", 2.32, 1.56, -0.86], ["O", -2.39, 1.54, 1.0], ["O", -1.55, -1.54, -2.08], ["O", -2.4, -1.55, 1.0], ["O", -1.55, 1.54, -2.09], ["O", 0.76, 0.01, -2.96], ["O", -0.04, -3.05, -0.02], ["O", -0.04, 3.06, -0.04], ["Ga", 0.36, 1.51, 3.0]]}}}, "notes": {"on all the methods": ["Charges from +1 to −1 were calculated, in a supercell of 80 atoms whose images lie 9.5 Å apart. There, at one mean-value k-point, away from Γ, VASP relaxed 132 defect structures with PBEsol, and then, with r²SCAN, the best at each charge that the defect held. A relaxation stops, often at its first step in the second functional, once it is predicted to gain under 4 meV more in the first or 8 meV in the second (16 after its first step), and that gain is counted. One that runs out of steps may have up to 50 meV left. The size correction (after Kumagai and Oba) uses a static permittivity of 10.1 to 12.5 by axis. Of the structures in PBEsol, 12 began from random distortions on the reported site, at charges of +1, 0 and −1. Where PBEsol left other forms near the best there, the lowest few were relaxed in r²SCAN too. Last, four in PBEsol began from the best structure of a nearby charge. That stage found no clearly lower state that is counted. Each of three sites of O had its own search through the charges. The numbers here are for the site O3, on which the defect costs least in r²SCAN, to within 0.05 eV, at a charge of 0.", "The levels on the other sites are only for information, and are from r²SCAN's energies in the first supercell, counted from HSE06's valence-band top. On O2 it costs 0.51 eV more in mid-gap, and has (+5/+4) at 0.58 eV; (+4/0) at 1.21 eV; (0/−1) at 1.75 eV. On O1 it costs 0.30 eV more in mid-gap, and has (+5/+4) at 0.53 eV; (+4/+2) at 0.83 eV; (+2/0) at 1.38 eV; (0/−1) at 2.81 eV.", "Only the nearest neighbours are listed, so longer bonds may be left out.", "An element's sites are numbered in the order in which the structure lists them.", "Every value leaves out spin–orbit coupling, which in r²SCAN hardly changes the host's gap.", "The host was relaxed with its symmetry kept. On a coarser k-mesh that both codes took, VASP's gap with the supercell's PAW files differs from our DFT code's in HSE06 by −0.022 eV (−0.5%), and in DD-RSH-CAM by −0.020 eV (−0.4%).", "DD-RSH-CAM's share of exact exchange comes from the electronic permittivity in r²SCAN, and wasn't made self-consistent. Fitted to the screening in the random-phase approximation on r²SCAN's bands, its inverse range is 1.48 Å⁻¹.", "The search can still miss a lower structure. In 91 settled defects of a random sample, twelve further random starting structures at each charge that they held lowered the least energy at some Fermi level by over 0.1 eV in 11, in r²SCAN's first supercell. The median of those falls was 0.4 eV (17% of the gap), and the largest 1.9 eV. Counting unstable charges too, 27 of 424 states fell by over 0.1 eV. This record's values include no such further random structures.", "To scale any error here, 0.1 eV is 2.4% of this crystal's gap in HSE06. The tests and other runs of ours that the methods' notes cite mostly used earlier builds of the programs."], "on r²SCAN": ["Aligned by the mean electrostatic potential, HSE06's valence-band top lies 0.86 eV below r²SCAN's, and its conduction-band bottom 0.34 eV above r²SCAN's, whose gap is 3.00 eV with the supercell's settings. Unless it is said below, a deep level stays put while those edges move, so its depth changes by that edge's shift.", "With r²SCAN, VASP also relaxed the states that are stable or nearly so in a larger supercell, of 160 atoms whose images lie 12.2 Å apart, and corrected them likewise. That changed their energies by −0.02 eV at +1, +0.01 eV at 0 and −0.01 eV at −1. The results include those changes, while the structures and the relaxation that follows a capture are the first cell's. Any other charge takes the change of the nearest one that was repeated. Counting from the valence-band top, the first cell alone gave (+1/0) at 1.36 eV; (0/−1) at 3.05 eV.", "At a charge of −1, it has 3 Ga at 1.80 to 1.85 Å, where O had 3 Ga at 1.84 to 1.94 Å. At a charge of 0, with one unpaired electron and 77% of the atoms' spin on one N, it has 3 Ga at 1.88 to 1.95 Å, where O had 3 Ga at 1.84 to 1.94 Å. At a charge of +1, it has 1 O at 1.53 Å and 3 Ga at 1.96 to 2.04 Å, where O had 3 Ga at 1.84 to 1.94 Å, and lies 0.6 Å off the site, and one O atom has moved 0.7 Å towards the defect's site.", "At a charge of −1 the defect can capture a hole from the valence-band top, which frees 3.03 eV. The atoms then move, by 1.8 amu^½ Å in mass-weighted distance, and give 1.01 eV to phonons, so the emission peaks at 2.03 eV. Of that relaxation, 0.36 eV is the correction for the cell's size, mostly for the ions' polarisation beyond it. The motion and its forces are only those within the cell. By the forces that set off that motion, the phonons' mean energy is 57 meV, and so the Huang–Rhys factor is 18. That makes the band 0.56 eV wide at half its height in the cold, and 0.63 eV at 300 K. The two states' parabolas cross 1.0 eV up, which is the classical barrier to capture without light. Any error in HSE06's gap passes into these energies. Stiff modes rule the phonons' mean energy, so the Huang–Rhys factor is a lower bound. The hole is taken from its band's edge, though by this method it first traps itself in this crystal, by 0.68 eV, which would lower the zero-phonon line by as much. In our tests of an earlier version of this method in GaN, emission peaks were 0.15 to 0.9 eV too low, or 4 to 26% of its gap.", "N₂ and O₂ are taken as no richer than at 1000 K and 1 bar, and all else is at 0 K.", "HSE06 often makes so wide a gap too narrow, by a few tenths of an eV or, in the widest, by over 2 eV, so levels may lie further from one edge or both than is given, and one just inside the true gap may be missed. The edges' error also passes into the formation energies of charged states, and of those with a shallow or localised carrier.", "The chemical potentials rest on energies at 0 K in r²SCAN, by our DFT code, of the elements, the host and any competing phases, each relaxed within its symmetry and searched for lower magnetic states in small cells. Those phases were picked from lists of known and predicted crystals by earlier calculations and learned potentials' estimates, so one may have been missed. Unmeasured cells that seem to be only the host with a little of the guest weren't counted."], "on HSE06": ["Our DFT code then relaxed the perfect cell and three of the defect's structures in HSE06, on the same lattice. The perfect cell's atoms moved by up to 0.02 Å, which gained 0.04 eV, and the defect's structures were given the same moves beforehand. The valence-band top and the gap of 4.21 eV are HSE06's by our DFT code for the crystal's own cell, whose atoms were relaxed likewise, but on a k-mesh and with its symmetry kept. That widened the gap by 0.01 eV.", "At each structure's end our DFT code searched for a lower electronic state, with the net spin free. The atoms were held in that search, so it can miss a state that is lower only once they have moved. For the states that count it found none more than 0.03 eV lower.", "With r²SCAN, VASP also relaxed the states that are stable or nearly so in a larger supercell, of 160 atoms whose images lie 12.2 Å apart, and corrected them likewise. That changed their energies by −0.02 eV at +1, +0.01 eV at 0 and −0.01 eV at −1. HSE06 wasn't run in that cell, and its energies at those charges are given the same changes. Any other charge takes the change of the nearest one that was repeated.", "As the Fermi level rises through the gap, the defect's charge goes from +1 to 0, then −1. (+1/0) lies 1.64 eV above the valence-band top and 2.56 eV below the conduction-band bottom. (0/−1) lies 2.97 eV above the valence-band top and 1.24 eV below the conduction-band bottom.", "Counting from the valence-band top, the study from r²SCAN's energies, in HSE06's gap of 4.20 eV on r²SCAN's structure, has (+1/0) at 1.39 eV; (0/−1) at 3.03 eV.", "At a charge of −1, it has 3 Ga at 1.80 to 1.85 Å, where O had 3 Ga at 1.83 to 1.94 Å. At a charge of 0, with one unpaired electron and 77% of the atoms' spin on one N, it has 3 Ga at 1.88 to 1.95 Å, where O had 3 Ga at 1.83 to 1.94 Å. At a charge of +1, it has 1 O at 1.53 Å and 3 Ga at 1.96 to 2.04 Å, where O had 3 Ga at 1.83 to 1.94 Å, and lies 0.6 Å off the site.", "The defect's own relaxation in HSE06 gained 0.02 eV at +1, 0.02 eV at 0 and 0.02 eV at −1.", "At a charge of −1 the defect can capture a hole from the valence-band top, which frees 2.97 eV. The atoms then move, by 1.8 amu^½ Å in mass-weighted distance, and give 1.07 eV to phonons, so the emission peaks at 1.89 eV. Of that relaxation, 0.37 eV is the correction for the cell's size, mostly for the ions' polarisation beyond it. The motion and its forces are only those within the cell. By the forces that set off that motion, the phonons' mean energy is 59 meV, and so the Huang–Rhys factor is 18. That makes the band 0.59 eV wide at half its height in the cold, and 0.66 eV at 300 K. The two states' parabolas cross 0.83 eV up, which is the classical barrier to capture without light. Any error in HSE06's gap passes into these energies. Stiff modes rule the phonons' mean energy, so the Huang–Rhys factor is a lower bound. This hybrid's light, as it's calculated here, wasn't checked against measurement.", "HSE06 often makes so wide a gap too narrow, by a few tenths of an eV or, in the widest, by over 2 eV, so levels may lie further from one edge or both than is given, and one just inside the true gap may be missed."], "on DD-RSH-CAM": ["Our DFT code then relaxed the perfect cell and three of the defect's structures in DD-RSH-CAM, on the same lattice. The perfect cell's atoms moved by up to 0.06 Å, which gained 0.19 eV, and the defect's structures were given the same moves beforehand. The valence-band top and the gap of 5.72 eV are DD-RSH-CAM's by our DFT code for the crystal's own cell, whose atoms were relaxed likewise, but on a k-mesh and with its symmetry kept. That widened the gap by 0.04 eV. DD-RSH-CAM's share of exact exchange falls from 100% at short range to 26% at long range, which is the inverse of the crystal's electronic permittivity, and is half way between at 0.3 Å.", "At each structure's end our DFT code searched for a lower electronic state, with the net spin free. The atoms were held in that search, so it can miss a state that is lower only once they have moved. For the states that count it found none more than 0.03 eV lower.", "With r²SCAN, VASP also relaxed the states that are stable or nearly so in a larger supercell, of 160 atoms whose images lie 12.2 Å apart, and corrected them likewise. That changed their energies by −0.02 eV at +1, +0.01 eV at 0 and −0.01 eV at −1. DD-RSH-CAM wasn't run in that cell, and its energies at those charges are given the same changes. Any other charge takes the change of the nearest one that was repeated.", "As the Fermi level rises through the gap, the defect's charge goes from +1 to 0, then −1. (+1/0) lies 2.57 eV above the valence-band top and 3.15 eV below the conduction-band bottom. (0/−1) lies 4.26 eV above the valence-band top and 1.46 eV below the conduction-band bottom.", "Counting from the valence-band top, the study from r²SCAN's energies, in HSE06's gap of 4.2 eV, has (+1/0) at 1.39 eV; (0/−1) at 3.03 eV. That puts (+1/0) 2.81 eV and (0/−1) 1.16 eV below HSE06's conduction-band bottom.", "At a charge of −1, it has 3 Ga at 1.81 to 1.85 Å, where O had 3 Ga at 1.83 to 1.94 Å. At a charge of 0, with one unpaired electron and 81% of the atoms' spin on one N, it has 3 Ga at 1.89 to 1.96 Å, where O had 3 Ga at 1.83 to 1.94 Å. At a charge of +1, it has 1 O at 1.51 Å and 3 Ga at 1.97 to 2.05 Å, where O had 3 Ga at 1.83 to 1.94 Å, and lies 0.6 Å off the site.", "The defect's own relaxation in DD-RSH-CAM gained 0.05 eV at +1, 0.03 eV at 0 and 0.03 eV at −1.", "At a charge of −1 the defect can capture a hole from the valence-band top, which frees 4.26 eV. The atoms then move, by 1.8 amu^½ Å in mass-weighted distance, and give 1.11 eV to phonons, so the emission peaks at 3.16 eV. Of that relaxation, 0.38 eV is the correction for the cell's size, mostly for the ions' polarisation beyond it. The motion and its forces are only those within the cell. By the forces that set off that motion, the phonons' mean energy is 62 meV, and so the Huang–Rhys factor is 18. That makes the band 0.62 eV wide at half its height in the cold, and 0.68 eV at 300 K. The two states' parabolas cross 2.3 eV up, which is the classical barrier to capture without light. Any error in DD-RSH-CAM's gap passes into these energies. Stiff modes rule the phonons' mean energy, so the Huang–Rhys factor is a lower bound. This hybrid's light, as it's calculated here, wasn't checked against measurement.", "In our tests on oxides of Zn, Cd or main-group metals, DD-RSH-CAM's gap was usually wider than the measured one, in nine of them by 0.7 eV on average. So this gap may be too wide, and levels may lie nearer one edge or both than is given."]}, "run_times": ["HSE06 single point, with a search for lower states, in our DFT code, 2 runs (80 atoms): 13 to 19 s each on one H100.", "HSE06 relaxation, with a search for lower states, in our DFT code, 3 runs (80 atoms): 15 to 19 s each on one H100.", "HSE06 band edges of the host in our DFT code (10 atoms): 18 s on 16 vCPUs (AMD EPYC).", "HSE06 relaxation of the host's own cell in our DFT code (10 atoms): 97 s on 8 vCPUs (Intel Xeon).", "HSE06 band edges of the host in our DFT code (10 atoms): 29 s on 8 vCPUs (AMD EPYC).", "HSE06 relaxation, with a search for lower states, in our DFT code (80 atoms): 17 s on one H200.", "DD-RSH-CAM single point, with a search for lower states, in our DFT code, 2 runs (80 atoms): 25 to 28 s each on one H100.", "DD-RSH-CAM relaxation, with a search for lower states, in our DFT code, 2 runs (80 atoms): 19 to 30 s each on one H200.", "DD-RSH-CAM band edges of the host in our DFT code (10 atoms): 24 s on 16 vCPUs (AMD EPYC).", "DD-RSH-CAM relaxation of the host's own cell in our DFT code (10 atoms): 240 s on 8 vCPUs (Intel Xeon).", "DD-RSH-CAM band edges of the host in our DFT code (10 atoms): 210 s on 8 vCPUs (Intel Xeon).", "DD-RSH-CAM relaxation, with a search for lower states, in our DFT code, 2 runs (80 atoms): 22 to 26 s each on one H100.", "HSE06 single point of a reference in our DFT code, 2 runs (2 atoms): 6 to 10 s each on 8 vCPUs (AMD EPYC).", "r²SCAN single point, with a search for lower states, in our DFT code, 4 runs (80 atoms): 33 to 119 s each on 8 vCPUs (AMD EPYC).", "r²SCAN single point of a reference in our DFT code, 2 runs (2 atoms): 3 to 9 s each on 8 vCPUs (AMD EPYC).", "G₀W₀ of the host in our DFT code (10 atoms): 16 s on 16 vCPUs (AMD EPYC).", "G₀W₀ of a doped supercell in our DFT code (80 atoms): 92 s on 16 vCPUs (AMD EPYC)."]}